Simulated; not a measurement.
{"formula": "Ti5Ga2Sn", "space_group": "I4/mcm", "property": "magnetic ground state among collinear orders", "method": {"name": "r²SCAN", "program": "dft", "known_error": "On metals with no moment on V to Ni or in an f shell in our tests, it told rightly whether a magnet has a net moment or is an antiferromagnet in 4 of 7, gave moments to 7 of 18 that have no magnetic order, and made weak magnets' moments several times too large. Its competing phases and elements may have used any of our builds. Put on one zero, their energies agreed within 0.13 meV per atom in nine of ten, but about one magnetic run in fifty ended in another state."}, "notes": ["The moments are spins alone, and a site's is that within a sphere whose radius is about 0.4 of its atom's shortest bond.", "A label such as Ti1 counts that element's sites, in the structure's order.", "The values with spin–orbit coupling rest on a further run, with no atom moved and the spins started along c. All the others leave it out.", "The polarisation is averaged over about 0.1 eV.", "r²SCAN can give a metal moments that are too large, or that the real one lacks, and can choose the wrong order."], "caution": "Some of these results are doubtful; see the notes after them.", "values": {"magnetic_order": "ferromagnetic", "kind_of_order_is_decided_in_this_method": true, "net_moment_μB_per_formula_unit": 4.48, "magnetisation_T": 0.37, "site_moments_μB": {"Ti1": 0.91, "Ti2": 0.6, "Ga": -0.04, "Sn": -0.08}, "spin_polarisation_at_fermi_level_percent": 4, "with_spin_orbit": {"sizes_of_spin_moments_μB": {"Ti": {"from": 0.6, "to": 0.91}}, "net_spin_moment_μB_per_formula_unit": 4.48}, "without_it_on_the_same_k_points": {"sizes_of_spin_moments_μB": {"Ti": {"from": 0.6, "to": 0.91}}, "net_spin_moment_μB_per_formula_unit": 4.48}, "list_of_orders": [{"order": "parallel spins", "energy_meV_per_magnetic_atom": 0}, {"order": "spins opposed in none of the Ti2–Ti2 pairs at 2.94 Å, all at 3.28 Å and none at 3.52 Å (0.7 μB on only 4/5 of the Ti)", "energy_meV_per_magnetic_atom": 8.8}, {"order": "spins opposed in none of the Ti2–Ti2 pairs at 2.94 Å, none of the Ti1–Ti2 pairs at 3.12 Å, none of the Ti2–Ti2 pairs at 3.28 Å, none at 3.52 Å and half of the Ti1–Ti1 pairs at 4.86 Å (0.6 to 0.9 μB on only 3/5 of the Ti)", "energy_meV_per_magnetic_atom": 24}, {"order": "spins opposed in all of the Ti2–Ti2 pairs at 2.94 Å, none of the Ti1–Ti2 pairs at 3.12 Å, all of the Ti2–Ti2 pairs at 3.28 Å, none at 3.52 Å and none of the Ti1–Ti1 pairs at 4.86 Å (0.3 to 0.9 μB on Ti)", "energy_meV_per_magnetic_atom": 40}]}, "structure": {"cell": {"a": 6.866, "c": 11.857}, "sites": [["Ti", "4c", 0, 0, 0], ["Ti", "16l", 0.1626, 0.6626, 0.1486], ["Ga", "8h", 0.3664, 0.8664, 0], ["Sn", "4a", 0, 0, 0.25]], "relaxed_in": "r²SCAN", "starting_structure": "a calculated one from the Alexandria database"}, "ground_state": {"method": "r²SCAN", "program": "dft", "energy_above_hull_meV_per_atom": 42}, "notes_on_the_results": {"notes": ["By their coarse meshes of k-points, the list's energies can be several meV off.", "This is the lowest state found from 17 collinear starts. The list's distances and energies, per Ti, are from rougher runs with fewer k-points, on the structure relaxed from parallel spins. With the two compared states relaxed and with the full k-points, the best other state lies 7.3 meV per Ti higher. The list leaves out further states, from +25 up."]}}